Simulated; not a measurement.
{"material": "amorphous SiO₂/largely crystalline HfO₂ with an oxide layer of 50% Ca and 50% Sc", "family": "dipole layers between amorphous silica and largely crystalline hafnia", "design": {"dopant": "Sc", "codopant": "Ca", "share": 50}, "added_cations_1e14_per_cm2": {"Ca": 3.63, "Sc": 3.63}, "method": "Learned potentials made this structure. NEP89 quenched the two films, and PET-MAD relaxed them, and then, with every mass set to 25 u, melted the middle of the stack at 5000 K, held it at 3200 K for 4.5 ps, cooled it to 1400 K in 9 ps and then to 100 K, and relaxed it. r²SCAN at 500 eV (PAW, Γ point, dipole correction) then relaxed it for up to 12 steps, towards 0.12 eV/Å. Atoms tagged 0 stayed where the potentials put them, and those tagged 2 moved as one body. The undoped stacks' and crystalline oxides' values were calculated beforehand in the DFT code, with the same PAW files. A threshold shift is the vacuum step of a blank, which is the same stack with a layer of HfO₂, less this stack's.", "check_against_measurements": "This method missed its check: for six elements, differences between mean shifts were 0.32 V off, where 0.25 was allowed and predicting no change gives 0.44. That supports a large change's direction, and not its size. The other quantities are unchecked. No measured shift was compared for Ca. Measured with Sc alone, in other stacks: −0.05 V for a whole film of its oxide, with fixed charge taken out (Adachi et al., ECS Transactions 11(4), 157, 2007).", "limits": "There is no silicon channel, gate metal or fixed charge, and the layer was put at the interface by hand. The potentials have no explicit long-range electrostatics. PET-MAD's energies favour large dipoles more than r²SCAN's do, so it probably exaggerates differences between layers. The slab's free faces can set its gap. The melt's height is fixed by an assumed volume for each oxide, which the added thickness mostly repeats.", "note": "This is one small glass. Its step scatters from glass to glass by 0.6 to 1.2 V, depending on the layer, so only the mean of many is a prediction. A state's shares are as the DFT code divides it among the atoms, and another division would give other shares.", "zero_of_the_shifts": "The blank only adds HfO₂ to HfO₂, which should shift nothing, yet its vacuum step lies 0.26 ± 0.05 V from that of the stack with no layer, for an unknown cause. So the zero of these shifts is unsure by about that much, and those from the blank were mostly more negative than the measured ones.", "threshold_shift_of_all_cells_V": {"mean": -0.496, "standard_error": 0.076, "cells": 128, "mean_from_the_stack_with_no_layer": -0.231}, "r2SCAN": {"vacuum_step_hafnia_less_silica_eV": 0.447, "slab_gap_eV": 3.858, "highest_filled_state_shares": {"O": 0.95, "Si": 0.0, "Hf": 0.05, "Sc": 0.0, "Ca": 0.0}, "lowest_empty_state_shares": {"O": 0.66, "Si": 0.25, "Hf": 0.0, "Sc": 0.0, "Ca": 0.08}, "threshold_shift_V": -2.124, "largest_force_left_eV_per_angstrom": 0.281, "dopants": {"Ca": {"effective_coordination_number": 3.69, "oxygen_bond_angstrom": 2.293, "share_of_its_oxygens_on_Si": 0.93, "share_of_its_oxygens_on_Hf": 0.2}, "Sc": {"effective_coordination_number": 5.47, "oxygen_bond_angstrom": 2.1, "share_of_its_oxygens_on_Si": 0.35, "share_of_its_oxygens_on_Hf": 0.7}}, "Si_O_Si_bridges": 40, "oxygens_on_one_Si": 16, "O_O_bonds": 0}, "structure_from_the_learned_potentials": {"cell_angstrom": [10.5, 10.5, 29.0], "elements": "O O O O Si O O Si Si Si O O Si O O O O Si Si O O O O O Si Si O Si O O O O O Si Si Si O Si Si Si Si O O O O O O Si O O O O O O O O O O Si Si Si O O Si O O Si O O O Si O O O Hf O O Hf O O O Hf O O Hf O Hf Hf O O O O Hf Hf Hf O O O Hf Hf O O O O O O O Hf Hf Hf Hf O O Hf Hf O O O O Hf O O Hf Hf O Hf O Hf O O O Hf O O O O O O Hf O O O O O O Sc O Ca Sc Sc O O O O O Ca O O Sc O Ca Ca", "tags": "010010111110011101101110100110101000000001110010011010100001000001101110212112121222212221121112211222222211111112221111121121121212121222221211111111111111111111", "positions_angstrom": [[6.782, 2.084, 7.698], [7.735, 5.51, 10.143], [2.41, 1.189, 8.495], [6.141, 0.869, 5.458], [8.361, 4.916, 14.168], [6.708, 7.78, 6.727], [4.717, 3.226, 14.546], [10.311, 0.765, 11.673], [0.431, 5.54, 10.038], [4.042, 8.116, 13.695], [1.3, 3.695, 13.242], [4.824, 8.987, 5.579], [7.979, 6.825, 7.145], [5.473, 2.594, 12.132], [4.727, 6.002, 10.136], [10.476, 4.073, 10.702], [10.348, 5.186, 8.38], [2.416, 0.47, 9.965], [8.412, 6.98, 10.02], [9.706, 1.882, 8.101], [1.228, 1.025, 10.892], [5.447, 7.325, 13.617], [7.748, 7.931, 11.102], [5.014, 4.557, 7.895], [4.821, 2.134, 10.715], [10.426, 5.354, 6.765], [1.465, 5.712, 6.313], [0.012, 3.584, 12.317], [2.162, 9.41, 9.525], [2.702, 5.34, 8.59], [9.467, 4.618, 13.01], [10.083, 3.88, 6.208], [9.911, 2.114, 12.476], [9.359, 0.531, 8.935], [7.016, 2.098, 6.085], [4.957, 0.007, 6.186], [5.346, 5.989, 5.637], [6.513, 0.741, 8.555], [1.21, 9.049, 8.218], [5.143, 7.518, 6.246], [9.977, 2.309, 6.554], [9.996, 6.789, 10.466], [7.356, 9.21, 14.582], [7.961, 6.442, 13.924], [9.336, 6.486, 6.269], [7.905, 10.429, 8.574], [3.77, 0.885, 10.762], [2.366, 6.455, 7.464], [0.948, 1.643, 6.219], [6.632, 1.343, 14.163], [6.124, 1.45, 9.954], [7.331, 5.355, 7.334], [7.123, 3.932, 13.799], [8.602, 1.874, 5.745], [4.132, 3.386, 9.957], [1.222, 7.476, 8.009], [6.362, 3.542, 5.685], [3.753, 7.246, 7.11], [2.174, 0.802, 6.899], [2.279, 6.449, 12.36], [5.979, 4.816, 6.615], [10.334, 9.829, 8.494], [5.356, 10.391, 7.784], [4.13, 4.898, 9.212], [1.809, 9.721, 6.871], [1.788, 5.928, 10.864], [6.014, 2.755, 13.677], [3.577, 0.885, 6.079], [9.222, 0.997, 10.436], [5.699, 5.732, 15.892], [7.065, 0.147, 15.24], [8.545, 7.534, 8.464], [7.383, 5.594, 21.715], [0.446, 6.724, 17.794], [2.131, 6.714, 22.012], [2.134, 6.849, 19.908], [4.259, 9.774, 18.469], [9.133, 1.462, 22.013], [0.415, 1.321, 17.946], [7.381, 8.121, 21.523], [5.528, 1.758, 19.924], [3.881, 4.13, 23.112], [3.873, 2.873, 21.529], [5.631, 8.086, 23.475], [2.131, 1.465, 22.013], [3.938, 4.524, 17.773], [5.633, 6.712, 22.007], [3.88, 9.379, 23.11], [2.134, 5.28, 23.542], [7.36, 4.874, 18.012], [2.637, 10.203, 16.421], [0.378, 8.12, 21.526], [7.514, 8.063, 18.755], [2.255, 0.463, 18.24], [3.878, 3.229, 19.398], [5.634, 5.278, 23.535], [0.379, 2.871, 21.531], [3.852, 1.808, 17.814], [5.693, 0.78, 18.197], [5.632, 1.462, 22.012], [9.132, 2.835, 23.483], [2.129, 8.087, 23.481], [5.631, 0.026, 23.538], [2.132, 0.028, 23.539], [3.881, 0.348, 21.72], [7.381, 2.87, 21.528], [2.082, 4.179, 19.539], [4.06, 5.242, 14.893], [7.377, 3.398, 19.47], [0.409, 2.996, 19.327], [3.708, 8.1, 19.459], [3.431, 7.367, 15.062], [9.53, 9.268, 18.616], [0.381, 9.376, 23.11], [7.382, 9.375, 23.108], [9.132, 0.025, 23.54], [4.184, 9.598, 14.304], [1.89, 9.312, 19.282], [5.659, 7.209, 19.612], [8.935, 0.612, 18.084], [5.576, 4.328, 19.694], [7.382, 0.346, 21.721], [9.301, 5.42, 17.712], [4.12, 8.796, 16.41], [9.131, 8.084, 23.478], [0.34, 7.941, 19.365], [9.268, 4.241, 19.481], [7.383, 4.128, 23.108], [7.29, 2.061, 17.968], [9.13, 5.278, 23.537], [5.944, 8.12, 17.096], [0.382, 4.127, 23.115], [2.192, 1.692, 19.894], [5.63, 2.838, 23.48], [3.494, 7.228, 17.674], [0.382, 0.344, 21.72], [0.384, 5.592, 21.722], [2.13, 2.837, 23.485], [9.133, 6.711, 22.008], [3.873, 8.123, 21.526], [9.128, 1.708, 19.847], [3.88, 5.596, 21.72], [8.262, 7.173, 17.099], [2.305, 4.991, 15.761], [7.164, 10.028, 18.765], [2.091, 5.414, 17.875], [5.647, 0.177, 16.185], [9.199, 8.124, 12.872], [0.738, 5.039, 14.595], [6.908, 7.393, 15.419], [3.409, 5.452, 13.0], [3.075, 7.905, 12.386], [0.962, 6.569, 13.328], [0.418, 4.122, 17.585], [8.337, 0.505, 16.169], [6.12, 6.365, 11.724], [9.256, 4.83, 15.54], [9.029, 6.937, 19.749], [5.504, 5.696, 17.964], [10.224, 9.939, 12.459], [3.766, 1.186, 15.142], [8.35, 3.651, 9.376]]}, "structure_after_r2SCAN": {"cell_angstrom": [10.5, 10.5, 29.0], "elements": "O O O O Si O O Si Si Si O O Si O O O O Si Si O O O O O Si Si O Si O O O O O Si Si Si O Si Si Si Si O O O O O O Si O O O O O O O O O O Si Si Si O O Si O O Si O O O Si O O O Hf O O Hf O O O Hf O O Hf O Hf Hf O O O O Hf Hf Hf O O O Hf Hf O O O O O O O Hf Hf Hf Hf O O Hf Hf O O O O Hf O O Hf Hf O Hf O Hf O O O Hf O O O O O O Hf O O O O O O Sc O Ca Sc Sc O O O O O Ca O O Sc O Ca Ca", "tags": "010010111110011101101110100110101000000001110010011010100001000001101110212112121222212221121112211222222211111112221111121121121212121222221211111111111111111111", "positions_angstrom": [[6.782, 2.084, 7.698], [7.695, 5.612, 10.184], [2.41, 1.189, 8.495], [6.141, 0.869, 5.458], [7.902, 5.326, 13.97], [6.708, 7.78, 6.727], [4.336, 3.5, 14.471], [10.329, 0.848, 11.687], [0.334, 5.589, 10.072], [3.762, 8.554, 13.345], [1.008, 3.778, 13.464], [4.824, 8.987, 5.579], [7.979, 6.825, 7.145], [5.066, 2.755, 12.065], [4.731, 5.968, 10.149], [10.31, 4.178, 10.805], [10.348, 5.186, 8.38], [2.387, 0.471, 9.957], [8.374, 7.074, 10.031], [9.706, 1.882, 8.101], [1.253, 1.12, 10.91], [5.276, 8.1, 13.114], [7.642, 8.133, 10.939], [5.014, 4.557, 7.895], [4.726, 2.153, 10.622], [10.426, 5.354, 6.765], [1.465, 5.712, 6.313], [-0.223, 3.707, 12.433], [2.134, 9.419, 9.533], [2.702, 5.34, 8.59], [9.095, 4.62, 13.07], [10.083, 3.88, 6.208], [9.826, 2.178, 12.452], [9.359, 0.531, 8.935], [7.016, 2.098, 6.085], [4.957, 0.007, 6.186], [5.346, 5.989, 5.637], [6.513, 0.741, 8.555], [1.21, 9.049, 8.218], [5.143, 7.518, 6.246], [9.977, 2.309, 6.554], [9.955, 6.882, 10.43], [7.04, 9.78, 14.256], [7.663, 6.862, 13.591], [9.336, 6.486, 6.269], [7.905, 10.429, 8.574], [3.757, 0.849, 10.726], [2.366, 6.455, 7.464], [0.948, 1.643, 6.219], [6.6, 1.971, 13.923], [6.092, 1.487, 9.946], [7.331, 5.355, 7.334], [6.532, 4.565, 13.429], [8.602, 1.874, 5.745], [4.024, 3.343, 9.803], [1.222, 7.476, 8.009], [6.362, 3.542, 5.685], [3.753, 7.246, 7.11], [2.174, 0.802, 6.899], [2.035, 6.561, 12.344], [5.979, 4.816, 6.615], [10.334, 9.829, 8.494], [5.356, 10.391, 7.784], [4.13, 4.898, 9.212], [1.809, 9.721, 6.871], [1.721, 5.919, 10.832], [5.631, 3.189, 13.544], [3.577, 0.885, 6.079], [9.236, 0.931, 10.452], [5.445, 6.248, 15.576], [6.747, 0.7, 14.943], [8.545, 7.534, 8.464], [6.891, 6.39, 21.291], [-0.012, 7.523, 17.422], [1.639, 7.509, 21.588], [1.664, 7.661, 19.492], [3.796, 10.568, 17.98], [8.641, 2.258, 21.589], [-0.064, 2.094, 17.527], [6.889, 8.916, 21.099], [5.076, 2.534, 19.473], [3.389, 4.926, 22.688], [3.381, 3.669, 21.105], [5.14, 8.882, 23.051], [1.639, 2.26, 21.589], [3.546, 5.272, 17.238], [5.141, 7.508, 21.583], [3.389, 10.175, 22.686], [1.642, 6.075, 23.118], [6.893, 5.782, 17.812], [2.208, 10.989, 15.918], [-0.114, 8.916, 21.102], [7.042, 8.854, 18.366], [1.807, 1.262, 17.745], [3.411, 3.984, 18.984], [5.143, 6.074, 23.112], [-0.112, 3.666, 21.107], [3.383, 2.601, 17.42], [5.217, 1.607, 17.684], [5.14, 2.258, 21.588], [8.64, 3.63, 23.06], [1.637, 8.882, 23.057], [5.14, 0.822, 23.114], [1.641, 0.824, 23.116], [3.389, 1.143, 21.296], [6.889, 3.666, 21.104], [1.64, 4.97, 19.108], [3.713, 5.542, 14.977], [6.887, 4.17, 19.073], [-0.038, 3.767, 18.9], [3.226, 8.954, 19.052], [3.406, 7.845, 14.807], [8.987, 10.035, 18.33], [-0.111, 10.171, 22.686], [6.89, 10.17, 22.685], [8.64, 0.821, 23.116], [3.645, 10.11, 13.836], [1.406, 10.118, 18.793], [5.163, 8.028, 19.255], [8.46, 1.366, 17.761], [5.051, 5.113, 19.308], [6.89, 1.141, 21.298], [8.834, 6.235, 17.428], [3.724, 9.549, 15.978], [8.639, 8.879, 23.054], [-0.128, 8.75, 18.98], [8.83, 4.983, 19.093], [6.891, 4.924, 22.684], [6.832, 2.867, 17.507], [8.639, 6.073, 23.114], [5.503, 8.72, 16.721], [-0.11, 4.923, 22.691], [1.709, 2.463, 19.451], [5.139, 3.634, 23.056], [3.043, 8.014, 17.317], [-0.11, 1.14, 21.296], [-0.108, 6.388, 21.298], [1.638, 3.633, 23.061], [8.642, 7.507, 21.584], [3.381, 8.918, 21.102], [8.636, 2.51, 19.453], [3.389, 6.392, 21.297], [7.859, 7.951, 16.701], [1.841, 5.819, 15.551], [6.626, 10.81, 18.336], [1.652, 6.294, 17.55], [5.274, 0.725, 15.746], [8.594, 8.806, 12.82], [0.233, 5.271, 14.708], [6.49, 7.933, 15.09], [3.256, 5.706, 13.021], [2.672, 8.082, 12.215], [0.661, 6.53, 13.2], [-0.022, 4.924, 17.134], [8.004, 1.045, 15.878], [6.013, 6.564, 11.734], [8.612, 5.334, 15.425], [8.572, 7.685, 19.331], [5.044, 6.525, 17.67], [10.335, 10.055, 12.533], [2.762, 1.672, 14.113], [8.286, 3.768, 9.408]]}, "run_times": ["melt and quench of 2 cells with the learned potential PET-MAD, 64 runs (162 atoms): 2,606 to 8,072 s each on 4 vCPUs (AMD EPYC, Intel Xeon).", "r²SCAN relaxation, 128 runs (162 atoms): 84 to 991 s each on 16 vCPUs (AMD EPYC, Intel Xeon).", "HSE06 single point, 4 runs (162 atoms): 425 to 813 s each on 16 vCPUs (AMD EPYC, Intel Xeon)."]}